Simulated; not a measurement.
{"formula": "Co4Ni3", "space_group": "Immm", "property": "surface energy and work function", "of": {"face": "(0 1 1)", "termination": "half a plane of Ni, with Ni at 0.50 Å and Co at 1.01 Å beneath it as cut"}, "method": {"name": "r²SCAN on a slab", "program": "dft", "known_error": "In our r²SCAN tests on four faces of Fe and Ni, work functions were 0.25 to 1.0 eV too low, and Fe's mean surface energy matched measurement; other magnets' are untested."}, "notes": ["The slab was started in the crystal's magnetic order, and no other was tried at the face.", "The surface stress is rough: in our test on one face of a metal, it went from 0.8 to 1.9 N/m with the mesh and the thickness.", "The moments are sizes, for each element's outermost atoms, however deep those lie. Each is within a sphere whose radius is about 0.4 of its atom's shortest bond, so a change in that bond at the face changes the value by that alone.", "The cut leaves half of one plane on each side, and a face that ends in a whole plane can have very different values.", "The cut breaks 56.7 Co–Ni (2.48 to 2.49 Å), 9.5 Co–Co (2.49 Å) and 4.7 Ni–Ni (2.43 Å) bonds per nm², for the two new faces together.", "The slab is bare and stoichiometric. A learned potential (PET-OMat) chose its cut and starting positions, from which r²SCAN relaxed it. A reconstruction may have been missed, and no other thickness was tried.", "The remaining notes are on the crystal's structure and ground state.", "r²SCAN puts the magnetic metals Cr, Fe and Co too low in energy beside many of their compounds, so one that has been made can seem unstable, most of all where that element is among its competing phases.", "r²SCAN can give a metal moments that are too large, or that the real one lacks, and can choose the wrong order."], "structure": {"cell": {"a": 2.423, "b": 3.598, "c": 17.09}, "sites": [["Co", "4i", 0, 0, 0.286], ["Co", "4i", 0, 0, 0.4284], ["Ni", "2a", 0, 0, 0], ["Ni", "4i", 0, 0, 0.1423]], "relaxed_in": "r²SCAN", "starting_structure": "a calculated one from the Alexandria database", "slab": {"atoms": 42, "thickness_A": 10.6, "surface_cell": {"a": 2.42, "b": 17.46, "gamma": 90.0}}}, "values": {"surface_energy_J_per_m2": 2.69, "work_function_eV": 4.6, "tensile_surface_stress_averaged_over_directions_N_per_m": 0.8, "outer_atoms_move_out_from_slab_middle_A": {"Ni": -0.16}, "moment_within_spheres_of_topmost_atoms_μB": {"Ni": 0.85, "Co": 2.06}, "their_moment_within_spheres_in_the_crystal_μB": {"Ni": 0.78, "Co": 1.98}}, "ground_state": {"method": "r²SCAN", "program": "dft", "energy_above_hull_meV_per_atom": 23, "magnetic_order": "ferromagnetic"}, "notes_on_the_results": {"notes": ["Another cut of this face gives 2.69 J/m², as the mean of its two sides."]}, "run_times": {"this_property": ["The learned potential PET-OMat, first guess at the structure, which DFT may not use (7 atoms): 8 s on 4 vCPUs (AMD EPYC).", "The learned potential PET-OMat, screening and relaxations of candidate slabs, 3 runs (at most 96 atoms): from 38 s (1 face) to 1.9 min (14 faces) on 16 vCPUs (AMD EPYC), summing to 3.3 min.", "r²SCAN relaxation in a fixed cell, 6 runs (spin-polarised, cell with vacuum): from 72 s (28 atoms, 90 k-points, 4 steps) to 7.8 min (21 atoms, 75 k-points, 4 steps) on 16 vCPUs (Intel Xeon), summing to 25 min.", "r²SCAN single point, 11 runs (spin-polarised): from 57 s (14 atoms, 1,748 k-points) to 7.9 min (42 atoms, 92 k-points, cell with vacuum) on 16 vCPUs, summing to 38 min.", "Together these used 18 vCPU-hours.", "These runs were for 6 cuts of its faces together."]}}